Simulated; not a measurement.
{"formula": "LiYbO2", "space_group": "I4_1/amd", "property": "Bader charges", "method": {"name": "r²SCAN, with Bader's analysis of the density", "program": "our DFT code", "known_error": "In our tests on over 100 crystals, our DFT code's and VASP's mean charges of an element differed by 0.01 e in the median, and by about 0.3 e at most, in perchlorates, where our DFT code's match a calculation with all the electrons."}, "notes": ["A Bader charge is not an oxidation state: in a salt it's usually smaller, and in an alloy it also counts how the atoms share the space.", "Our own script averages the atoms' charges, and gives any maximum of the density on a bond between two like atoms of a non-metal or metalloid to those atoms.", "The values leave out spin–orbit coupling.", "The remaining notes are on the crystal's structure and ground state.", "A real form can lie above another if it is made at high pressure or temperature. DFT can also misrank two forms, as r²SCAN puts rutile above anatase, and hcp Co above bcc.", "r²SCAN binds trivalent Yb too weakly, by about 0.6 eV for each Yb atom beyond its usual error, and divalent YbCl₂ by 0.4, in our tests against measurement. It also puts Yb's filled 4f levels too high, which narrows the gap of a compound of divalent Yb or closes it.", "The ground state's two gaps alone don't show whether spin–orbit coupling has inverted the bands.", "Beside the open 4f shell of trivalent Ce, Eu or Yb, the gap in r²SCAN usually opens at the 4f levels, and was 4 to 8 times too narrow in our tests on five oxides.", "With spin–orbit coupling a gap in r²SCAN is usually too narrow, unless the bands are inverted, so it needn't be nearer the real one than the gap without.", "r²SCAN can choose the wrong magnetic order, or give one to a crystal that really has none."], "caution": "The crystal's structure or ground state is in some doubt; see the notes after the results.", "structure": {"origin_choice": 2, "cell": {"a": 4.371, "c": 10.03}, "sites": [["Li", "4a", 0, 0.75, 0.125], ["Yb", "4b", 0, 0.25, 0.375], ["O", "8e", 0, 0.25, 0.1498]], "relaxed_in": "r²SCAN", "starting_structure": "a calculated one from the Materials Project"}, "values": {"mean_charges_e": {"Li": 0.91, "Yb": 2.09, "O": -1.5}, "mean_basin_volumes_Å3": {"Li": 3.5, "Yb": 11.9, "O": 16.2}}, "ground_state": {"method": "r²SCAN", "program": "our DFT code", "energy_above_hull_meV_per_atom": 14, "magnetic_order": "ferromagnetic", "kind_of_order_is_decided_in_this_method": false}, "notes_on_the_results": {"notes": ["The remaining notes are on the crystal's structure and ground state.", "The crystal lies 14 meV per atom above another structure of this formula, one built by analogy with a form of LiDyO₂, in space group Pnma.", "The magnetic order is undecided, since no other order was obtained on this structure.", "A distortion to a lower symmetry strains the crystal by up to 0.3% and shifts atoms by up to 0.06 Å, which is averaged out in the structure that is given."]}, "run_times": {"this_property": ["Our DFT code, r²SCAN single point with Bader charges (32 atoms, 144 k-points, spin-polarised): 4.8 min on 32 vCPUs (AMD EPYC)."]}}